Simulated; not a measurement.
{"formula": "CsK4AgP2", "space_group": "P6_3/mmc", "property": "spin–orbit splittings at the band edges", "method": {"name": "r²SCAN with spin–orbit coupling", "program": "dft", "known_error": "In our tests on 11 semiconductors with no atom heavier than tellurium, r²SCAN's split-off energies were typically 5% under the measured ones (in Carrier and Wei, arXiv:cond-mat/0403409), while its gaps are usually too narrow, and its spin splittings have had only one test against measurement (Sakano et al., arXiv:1205.3005)."}, "notes": ["The bands, and so the gap, were made self-consistent with spin–orbit coupling, with no atom moved.", "The crystal has an inversion, which with time reversal keeps every level twofold, so no band's spins are split."], "caution": "The crystal's structure or ground state is in some doubt; see the notes after the results.", "values": {"r²SCAN_gap_without_the_coupling_eV": 0.93, "r²SCAN_gap_with_the_coupling_eV": 0.93, "valence_top_at": "M", "conduction_bottom_at": "Γ", "valence_spin_splitting_meV": 0, "valence_spin_splitting_coefficient_α_eV_Å": 0, "conduction_spin_splitting_meV": 0, "conduction_spin_splitting_coefficient_α_eV_Å": 0}, "structure": {"cell": {"a": 5.743, "c": 18.777}, "sites": [["Cs", "2c", "1/3", "2/3", 0.25], ["K", "4e", 0, 0, 0.1375], ["K", "4f", "1/3", "2/3", 0.0487], ["Ag", "2d", "1/3", "2/3", 0.75], ["P", "4f", "1/3", "2/3", 0.6206]], "relaxed_in": "r²SCAN+rVV10", "starting_structure": "a calculated one, made by putting other elements into a structure from the Materials Project or the Crystallography Open Database and relaxing it with the learned potential PET-OMat"}, "ground_state": {"method": "r²SCAN+rVV10", "program": "dft", "energy_above_hull_meV_per_atom": 8, "magnetic_order": "none"}, "notes_on_the_results": {"notes": ["Without the coupling, neither edge is a threefold level that lies clear of the other bands, so no split-off energy is given.", "The remaining notes are on the crystal's structure and ground state.", "At its size, the gap in r²SCAN+rVV10 is typically 20 to 40% too narrow, by our tests, and can be under half the real one."]}, "run_times": {"this_property": ["r²SCAN single point, 2 runs (16 atoms): 13 s (32 k-points) and 22 s (98 k-points) on 4 vCPUs (Intel Xeon).", "r²SCAN single point with band energies (16 atoms, 72 k-points, bands at 47 k-points): 12 s on 16 vCPUs (Intel Xeon).", "r²SCAN single point with band energies (16 atoms, 72 k-points, bands at 8 k-points): 21 s on 4 vCPUs (Intel Xeon).", "r²SCAN+SOC single point with band energies (16 atoms, 50 k-points, with a search for the band edges over many further k-points): 26 s on 16 vCPUs (Intel Xeon).", "Together these used 14 vCPU-minutes."]}}